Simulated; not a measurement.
{"formula": "InAs", "space_group": "F-43m", "property": "the elastic constants, and the bulk, shear and Young's moduli", "method": {"name": "small strains, starting from the crystal as relaxed in revPBE+D3", "program": "our DFT code", "run_in": "revPBE+D3", "as_run": ["Our DFT code strained the relaxed crystal, in revPBE+D3."], "in_general": "The cell is strained slightly along each independent direction, its atoms are relaxed, and the elastic constants are read from the stresses, in the ground state's own method and magnetic order. The moduli are Hill's means for a dense polycrystal at 0 K. They say how a perfect crystal gives at first, and nothing of when it yields or breaks. Our DFT code, VASP or ABINIT gives the forces and stresses, and our own scripts fit the constants to them. Outside our DFT code they also relax the atoms, and they correct VASP's stress for its cutoff."}, "notes": ["Our DFT code strained the relaxed crystal, in revPBE+D3."], "values": {"bulk_modulus_in_GPa": 55, "shear_modulus_in_GPa": 25, "Young's_modulus_in_GPa": 66}, "structure": {"cell": {"a": 6.088}, "sites": [["In", "4a", 0, 0, 0], ["As", "4c", 0.25, 0.25, 0.25]], "relaxed_in": "revPBE+D3", "starting_structure": "a measured one from the Crystallography Open Database"}, "notes_on_the_results": {"notes": ["Elastic constants in GPa (atoms relaxed under strains of about 2%): C₁₁ = 76.2, C₁₂ = 44.7, C₄₄ = 34.5.", "A polycrystal, by Hill's mean: bulk modulus 55.2 GPa, shear modulus 25.2 GPa, Young's modulus 65.6 GPa, Poisson's ratio 0.30."]}, "run_times": {"this_calculation": ["Our DFT code, revPBE+D3 relaxation in a fixed cell for the elastic constants, 2 runs (2 atoms, 19×19×19 k-mesh, 3 steps): 18 to 65 s each on 16 vCPUs (Intel Xeon)."]}}